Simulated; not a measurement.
{"formula": "Rb3SrNp2O9", "space_group": "P3m1", "property": "magnetic ground state among collinear orders", "method": {"name": "r²SCAN+U (U = 1 eV on Np)", "program": "dft", "known_error": "Our tests don't give its error for the magnetic order of a compound of Np or Pu, and it can choose the wrong order, or give one to a crystal that really has none."}, "notes": ["The moments are spins alone, and a site's is that within a sphere whose radius is about 0.4 of its atom's shortest bond.", "A label such as Np1 counts that element's sites, in the structure's order.", "The values with spin–orbit coupling rest on a further run, with no atom moved and the spins started along c. All the others leave it out. A small change in an actinide's spin doesn't show that the coupling matters little.", "The moments on neptunium are the spins alone, without the orbital moment, which opposes the spin and is usually as large or larger. The real moments on neptunium, and their order, may be quite different, or they may vanish.", "With spin–orbit coupling a gap in r²SCAN+U is usually too narrow, so it needn't be nearer the real one than the gap without.", "With a U, an order of the f orbitals can distort a crystal far more than it really does."], "caution": "Some of these results are doubtful; see the notes after them.", "structure": {"cell": {"a": 6.197, "c": 7.633}, "sites": [["Rb", "1a", 0, 0, 0], ["Rb", "1b", "1/3", "2/3", 0.3372], ["Rb", "1c", "2/3", "1/3", 0.6547], ["Sr", "1a", 0, 0, 0.4954], ["Np", "1b", "1/3", "2/3", 0.8413], ["Np", "1c", "2/3", "1/3", 0.1568], ["O", "3d", 0.1846, 0.8154, 0.6929], ["O", "3d", 0.4953, 0.5047, 0.9944], ["O", "3d", 0.8169, 0.1831, 0.3043]], "relaxed_in": "r²SCAN+U (U = 1 eV on Np)", "starting_structure": "a calculated one from the Alexandria database"}, "values": {"magnetic_order": "ferromagnetic", "kind_of_order_is_decided_in_this_method": false, "net_moment_μB_per_formula_unit": 1.0, "magnetisation_T": 0.046, "site_moments_μB": {"Np1": -0.04, "Np2": 1.02, "O3": -0.06}, "with_spin_orbit": {"sizes_of_spin_moments_μB": {"Np": {"from": 0.04, "to": 0.94}}, "net_spin_moment_μB_per_formula_unit": 0.94}, "without_it_on_the_same_k_points": {"sizes_of_spin_moments_μB": {"Np": {"from": 0.04, "to": 1.02}}, "net_spin_moment_μB_per_formula_unit": 1.0}, "list_of_orders": [{"order": "parallel spins", "energy_meV_per_magnetic_atom": 0}, {"order": "spins opposed in 2/3 of the Np2–Np2 pairs at 6.20 Å and all at 7.63 Å", "energy_meV_per_magnetic_atom": 0.0}, {"order": "spins opposed in none of the Np2–Np2 pairs at 6.20 Å and all at 7.63 Å", "energy_meV_per_magnetic_atom": 0.0}, {"order": "spins opposed in 2/3 of the Np2–Np2 pairs at 6.20 Å and none at 7.63 Å", "energy_meV_per_magnetic_atom": 0.2}]}, "ground_state": {"method": "r²SCAN+U", "program": "dft", "energy_above_hull_meV_per_atom": 60}, "notes_on_the_results": {"notes": ["By their coarse meshes of k-points, the list's energies can be several meV off.", "The lowest orders that were compared lie within 1 meV per magnetic atom of each other, so in this method the crystal would order only below about 10 K, if at all, unless other pairs of spins couple more strongly.", "The crystal's relaxation began in space group P-3m1 with 15 atoms in the primitive cell, and didn't keep that symmetry.", "The magnetic order is undecided, since the lowest states are too close to rank with confidence. One of them has opposed spins and no net moment, and the values are for another.", "This is the lowest state found from five collinear starts. The list's distances and energies, per magnetic atom, are from rougher runs with fewer k-points, on the structure relaxed from parallel spins. With the full k-points, and relaxed only where that promised a gain, the best other state lies 0.1 meV per magnetic atom higher. The list leaves out the state without moments, which lies at +926. The atoms that count as magnetic here are half of the Np.", "The electrons with a U may settle in several states, and this is the lowest that a search found in this cell. The orbitals with a U have less symmetry than the starting structure, and the atoms were free to follow. A run that starts from free atoms' orbitals, with high parallel spins, ends instead in a metal. That lies 17 meV per atom above the lowest state that a search of the orbitals finds, with both on a starting guess that a learned potential had relaxed and DFT hadn't."]}}